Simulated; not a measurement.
{"formula": "NaSi17", "space_group": "Fd-3m", "property": "plasma frequency and Fermi velocity", "method": {"name": "r²SCAN", "program": "The DFT code and BoltzTraP2 26.3.1", "known_error": "In our tests on 28 metals, its plasma frequencies missed the measured ones by 13% in the median and were mostly too high, most of all in the magnets Fe and FeSn, at 1.7 and 2.6 times the measured."}, "notes": ["BoltzTraP2 interpolated the bands from 20 irreducible k-points. The sums over the Fermi surface are at 300 K, without spin–orbit coupling. The plasma frequency is Drude's, unscreened. All electrons are taken to have one mean free path λ, which isn't calculated. Correlations that make electrons heavier are left out."], "values": {"plasma_frequency_eV": 1.45, "rms_fermi_velocity_1e5_m_per_s": 3.59, "resistivity_times_mean_free_path_1e-16_ohm_m2": 88.5}, "structure": {"origin_choice": 2, "cell": {"a": 14.663}, "sites": [["Na", "8a", 0.125, 0.125, 0.125], ["Si", "8b", 0.375, 0.375, 0.375], ["Si", "32e", 0.2828, 0.2828, 0.2828], ["Si", "96g", 0.0672, 0.0672, 0.8708]], "relaxed_in": "r²SCAN", "starting_structure": "a calculated one from the Open Quantum Materials Database"}, "ground_state": {"method": "r²SCAN", "program": "dft", "energy_above_hull_meV_per_atom": 63, "magnetic_order": "none"}, "notes_on_the_results": {"notes": ["On their own k-mesh, these sums have 0.14 states per eV and atom at the Fermi level.", "The remaining notes are on the crystal's structure and ground state.", "The ground state's Fermi level lies about 0.3 eV above a gap of about 1.2 eV, with 2 electrons between them for every 36 atoms."]}, "run_times": {"this_property": ["r²SCAN single point with band energies, 3 runs (36 atoms, 4×4×4 k-mesh): from 15 s (bands at 10 k-points) to 1.9 min (bands at 320 k-points) on 16 vCPUs (Intel Xeon), summing to 2.4 min.", "BoltzTraP2, band interpolation and Boltzmann transport, 2 runs (36 atoms, 4 bands): 2 s (10 irreducible k-points) and 3 s (20 irreducible k-points) on 4 vCPUs (AMD EPYC).", "Together these used 39 vCPU-minutes."]}}